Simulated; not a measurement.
{"material": "amorphous SiO₂/largely crystalline HfO₂ with an oxide layer of 75% Ti and 25% Te", "family": "dipole layers between amorphous silica and largely crystalline hafnia", "design": {"dopant": "Ti", "codopant": "Te", "share": 25}, "added_cations_1e14_per_cm2": {"Te": 1.81, "Ti": 5.44}, "method": "Learned potentials made this structure. NEP89 quenched the two films, and PET-MAD relaxed them, and then, with every mass set to 25 u, melted the middle of the stack at 5000 K, held it at 3200 K for 4.5 ps, cooled it to 1400 K in 9 ps and then to 100 K, and relaxed it. r²SCAN at 500 eV (PAW, Γ point, dipole correction) then relaxed it for up to 12 steps, towards 0.12 eV/Å. Atoms tagged 0 stayed where the potentials put them, and those tagged 2 moved as one body. The undoped stacks' and crystalline oxides' values were calculated beforehand in the DFT code, with the same PAW files. A threshold shift is the vacuum step of a blank, which is the same stack with a layer of HfO₂, less this stack's.", "check_against_measurements": "This method missed its check: for six elements, differences between mean shifts were 0.32 V off, where 0.25 was allowed and predicting no change gives 0.44. That supports a large change's direction, and not its size. The other quantities are unchecked. No measured shift was compared for Te. Measured with Ti alone, in other stacks: about +0.25 V for 1 nm of its oxide (Maeng et al., Applied Physics Letters 96, 082905, 2010).", "limits": "There is no silicon channel, gate metal or fixed charge, and the layer was put at the interface by hand. The potentials have no explicit long-range electrostatics. PET-MAD's energies favour large dipoles more than r²SCAN's do, so it probably exaggerates differences between layers. The slab's free faces can set its gap. The melt's height is fixed by an assumed volume for each oxide, which the added thickness mostly repeats.", "note": "This is one small glass. Its step scatters from glass to glass by 0.6 to 1.2 V, depending on the layer, so only the mean of many is a prediction. A state's shares are as the DFT code divides it among the atoms, and another division would give other shares.", "zero_of_the_shifts": "The blank only adds HfO₂ to HfO₂, which should shift nothing, yet its vacuum step lies 0.26 ± 0.05 V from that of the stack with no layer, for an unknown cause. So the zero of these shifts is unsure by about that much, and those from the blank were mostly more negative than the measured ones.", "threshold_shift_of_all_cells_V": {"mean": -0.373, "standard_error": 0.063, "cells": 126, "mean_from_the_stack_with_no_layer": -0.104}, "r2SCAN": {"vacuum_step_hafnia_less_silica_eV": -1.974, "slab_gap_eV": 2.876, "highest_filled_state_shares": {"O": 0.93, "Si": 0.03, "Hf": 0.0, "Ti": 0.04, "Te": 0.0}, "lowest_empty_state_shares": {"O": 0.19, "Si": 0.0, "Hf": 0.02, "Ti": 0.77, "Te": 0.02}, "threshold_shift_V": 0.679, "largest_force_left_eV_per_angstrom": 0.046, "dopants": {"Te": {"effective_coordination_number": 2.96, "oxygen_bond_angstrom": 1.885, "share_of_its_oxygens_on_Si": 0.17, "share_of_its_oxygens_on_Hf": 0.67}, "Ti": {"effective_coordination_number": 4.52, "oxygen_bond_angstrom": 1.876, "share_of_its_oxygens_on_Si": 0.24, "share_of_its_oxygens_on_Hf": 0.48}}, "Si_O_Si_bridges": 42, "oxygens_on_one_Si": 12, "O_O_bonds": 0}, "structure_from_the_learned_potentials": {"cell_angstrom": [10.5, 10.5, 29.0], "elements": "O O Si O O O O Si O O O Si O O O Si O Si Si O O O O O O O Si O Si Si O O O Si O O Si O Si O Si O O O O Si O O Si O Si O O O O Si O O Si O O Si Si O O Si Si O Si Si O O O O Hf O O O O O O O O O Hf Hf O Hf Hf O O Hf O Hf O O O Hf O Hf Hf O O O O O O Hf Hf O O O Hf Hf O O Hf O Hf O O Hf O O O Hf O O O O Hf Hf O Hf O O O Hf O O O O Hf Hf O Ti O O O Ti O O Ti O Ti O O Ti Ti O O O O O O Te O Te", "tags": "100010011000011001001011001001101010111110011001111100111000010011110011221211122212221211122112112121212221221112121211222212211112221121112121111111111111111111111111", "positions_angstrom": [[6.45, 9.2, 9.762], [10.329, 9.98, 5.369], [3.38, 1.358, 6.072], [6.757, 5.049, 8.266], [0.548, 9.431, 9.999], [6.169, 8.656, 5.568], [4.841, 9.188, 7.751], [4.688, 6.362, 11.649], [2.374, 5.261, 15.74], [3.032, 5.545, 5.144], [8.821, 7.913, 5.445], [7.364, 7.682, 6.112], [7.902, 3.769, 6.297], [8.224, 7.52, 10.254], [3.352, 1.763, 10.331], [0.332, 0.782, 6.187], [10.494, 8.426, 7.477], [4.283, 2.063, 9.023], [10.331, 9.633, 8.566], [9.469, 2.91, 8.293], [9.138, 4.784, 10.207], [4.723, 3.605, 8.893], [4.727, 5.88, 10.068], [5.548, 1.024, 9.068], [10.488, 4.592, 6.589], [1.016, 7.548, 5.178], [10.118, 3.666, 9.591], [3.54, 8.05, 5.806], [9.413, 3.357, 6.732], [2.059, 6.909, 12.852], [8.582, 3.622, 12.505], [0.295, 0.471, 7.791], [10.374, 2.596, 10.804], [10.304, 8.426, 5.847], [1.405, 2.176, 18.123], [1.853, 0.997, 5.751], [0.928, 9.243, 11.574], [5.942, 7.344, 11.754], [3.506, 0.391, 11.231], [8.091, 6.049, 12.318], [9.586, 2.4, 12.225], [9.912, 2.078, 5.865], [6.963, 6.157, 5.808], [6.668, 4.298, 10.75], [0.915, 4.497, 9.062], [3.625, 4.202, 5.91], [1.872, 6.428, 7.309], [1.047, 7.635, 11.806], [7.751, 8.552, 9.112], [3.986, 9.747, 10.186], [5.724, 4.728, 9.496], [2.168, 10.266, 11.857], [3.558, 1.579, 7.679], [3.666, 2.724, 5.22], [4.708, 5.067, 12.624], [5.19, 9.931, 9.139], [4.563, 0.749, 12.421], [4.324, 0.111, 5.605], [2.386, 6.914, 5.825], [5.187, 4.408, 6.277], [7.48, 7.823, 7.712], [7.526, 7.443, 11.732], [4.714, 9.126, 6.15], [2.556, 3.998, 7.133], [10.468, 9.686, 12.795], [8.087, 4.704, 11.433], [5.301, 5.619, 16.646], [8.633, 1.12, 12.277], [6.7, 4.818, 6.654], [1.29, 4.928, 7.545], [3.7, 10.468, 18.023], [8.761, 9.777, 8.877], [6.424, 5.744, 23.792], [1.174, 8.498, 22.031], [2.954, 3.444, 18.609], [1.165, 5.77, 21.84], [10.336, 5.983, 16.01], [9.839, 1.875, 19.588], [3.83, 0.196, 15.077], [4.678, 8.5, 22.02], [4.676, 0.524, 21.835], [6.424, 0.494, 23.787], [4.262, 5.322, 17.986], [2.921, 5.745, 23.786], [9.926, 9.618, 22.329], [8.172, 1.781, 23.424], [7.893, 9.351, 15.312], [8.173, 7.03, 23.422], [1.209, 0.802, 19.709], [5.97, 9.883, 16.972], [1.194, 9.843, 18.336], [4.674, 1.782, 23.418], [4.672, 3.248, 22.029], [4.643, 0.848, 19.71], [6.643, 7.094, 19.888], [9.924, 8.182, 23.856], [8.302, 9.734, 18.159], [8.112, 0.671, 19.654], [6.422, 8.185, 23.844], [4.676, 6.277, 19.791], [4.673, 7.034, 23.413], [8.466, 7.188, 17.893], [6.421, 2.935, 23.853], [2.899, 9.897, 20.231], [1.17, 3.245, 22.029], [9.921, 5.74, 23.792], [8.18, 8.494, 22.031], [8.758, 10.123, 13.522], [9.919, 4.364, 22.322], [9.92, 2.933, 23.849], [6.378, 9.863, 20.004], [6.358, 4.626, 20.024], [8.265, 5.837, 19.718], [2.92, 4.366, 22.322], [9.909, 9.913, 20.192], [2.927, 8.184, 23.843], [10.073, 8.634, 18.516], [9.927, 0.492, 23.801], [10.161, 3.421, 18.302], [1.249, 4.671, 18.277], [2.921, 2.934, 23.849], [2.927, 9.617, 22.318], [8.179, 0.519, 21.844], [4.675, 5.77, 21.836], [10.01, 4.603, 20.196], [1.172, 1.781, 23.421], [2.928, 0.493, 23.786], [0.221, 2.421, 13.437], [6.08, 6.995, 16.991], [6.464, 1.866, 19.972], [6.578, 3.279, 18.376], [6.424, 4.366, 22.323], [8.17, 3.241, 22.029], [1.17, 7.032, 23.42], [8.363, 4.385, 18.309], [4.714, 5.77, 15.165], [8.171, 5.769, 21.84], [1.162, 6.02, 19.771], [2.949, 1.978, 20.08], [2.998, 4.688, 20.198], [1.169, 0.523, 21.84], [6.208, 4.294, 16.71], [6.43, 9.617, 22.318], [6.62, 8.42, 18.354], [7.863, 8.687, 12.639], [7.467, 0.345, 16.232], [6.513, 1.153, 14.893], [10.047, 3.196, 16.258], [1.269, 7.338, 18.157], [2.768, 8.602, 18.715], [7.736, 1.686, 17.731], [9.357, 0.805, 15.258], [3.616, 4.741, 14.084], [3.062, 8.229, 16.707], [1.634, 6.782, 16.023], [4.676, 2.455, 18.246], [1.784, 7.525, 14.346], [4.807, 1.368, 14.11], [4.16, 9.662, 16.504], [10.148, 8.532, 16.382], [2.115, 5.305, 13.074], [2.821, 7.215, 20.082], [3.478, 7.309, 12.145], [4.617, 8.13, 18.812], [9.908, 7.145, 19.937], [8.9, 7.19, 15.928], [3.96, 2.942, 14.332], [0.4, 1.894, 15.262]]}, "structure_after_r2SCAN": {"cell_angstrom": [10.5, 10.5, 29.0], "elements": "O O Si O O O O Si O O O Si O O O Si O Si Si O O O O O O O Si O Si Si O O O Si O O Si O Si O Si O O O O Si O O Si O Si O O O O Si O O Si O O Si Si O O Si Si O Si Si O O O O Hf O O O O O O O O O Hf Hf O Hf Hf O O Hf O Hf O O O Hf O Hf Hf O O O O O O Hf Hf O O O Hf Hf O O Hf O Hf O O Hf O O O Hf O O O O Hf Hf O Hf O O O Hf O O O O Hf Hf O Ti O O O Ti O O Ti O Ti O O Ti Ti O O O O O O Te O Te", "tags": "100010011000011001001011001001101010111110011001111100111000010011110011221211122212221211122112112121212221221112121211222212211112221121112121111111111111111111111111", "positions_angstrom": [[6.445, 9.182, 9.777], [10.329, 9.98, 5.369], [3.38, 1.358, 6.072], [6.757, 5.049, 8.266], [0.599, 9.484, 9.974], [6.169, 8.656, 5.568], [4.841, 9.188, 7.751], [4.663, 6.338, 11.583], [2.398, 5.26, 15.591], [3.032, 5.545, 5.144], [8.821, 7.913, 5.445], [7.364, 7.682, 6.112], [7.902, 3.769, 6.297], [8.13, 7.386, 10.208], [3.35, 1.764, 10.319], [0.332, 0.782, 6.187], [10.494, 8.426, 7.477], [4.289, 2.062, 9.015], [10.331, 9.633, 8.566], [9.469, 2.91, 8.293], [9.133, 4.75, 10.207], [4.723, 3.605, 8.893], [4.783, 5.934, 9.994], [5.553, 1.02, 9.074], [10.488, 4.592, 6.589], [1.016, 7.548, 5.178], [10.13, 3.659, 9.576], [3.54, 8.05, 5.806], [9.413, 3.357, 6.732], [2.011, 6.877, 12.728], [8.588, 3.538, 12.47], [0.295, 0.471, 7.791], [10.402, 2.562, 10.751], [10.304, 8.426, 5.847], [1.501, 1.994, 17.943], [1.853, 0.997, 5.751], [0.955, 9.252, 11.539], [5.92, 7.29, 11.849], [3.509, 0.391, 11.201], [8.074, 5.963, 12.327], [9.596, 2.331, 12.146], [9.912, 2.078, 5.865], [6.963, 6.157, 5.808], [6.651, 4.262, 10.743], [0.92, 4.505, 9.062], [3.625, 4.202, 5.91], [1.872, 6.428, 7.309], [1.01, 7.632, 11.7], [7.735, 8.51, 9.125], [3.987, 9.741, 10.17], [5.733, 4.722, 9.479], [2.197, 10.259, 11.865], [3.558, 1.579, 7.679], [3.666, 2.724, 5.22], [4.603, 4.99, 12.478], [5.201, 9.925, 9.134], [4.593, 0.745, 12.374], [4.324, 0.111, 5.605], [2.386, 6.914, 5.825], [5.187, 4.408, 6.277], [7.48, 7.823, 7.712], [7.504, 7.34, 11.711], [4.714, 9.126, 6.15], [2.556, 3.998, 7.133], [10.52, 9.683, 12.786], [8.08, 4.634, 11.421], [5.376, 5.437, 16.459], [8.635, 1.054, 12.153], [6.7, 4.818, 6.654], [1.29, 4.928, 7.545], [3.746, 10.324, 17.883], [8.775, 9.72, 8.951], [6.515, 5.574, 23.604], [1.265, 8.328, 21.844], [3.05, 3.261, 18.439], [1.257, 5.601, 21.652], [10.366, 5.813, 15.831], [9.923, 1.69, 19.39], [3.736, 0.196, 14.976], [4.769, 8.33, 21.832], [4.768, 0.355, 21.647], [6.515, 0.324, 23.6], [4.357, 5.14, 17.81], [3.013, 5.576, 23.598], [10.018, 9.448, 22.141], [8.263, 1.611, 23.237], [7.904, 9.247, 15.174], [8.264, 6.86, 23.234], [1.3, 0.626, 19.522], [5.988, 9.738, 16.826], [1.259, 9.669, 18.158], [4.765, 1.613, 23.23], [4.764, 3.079, 21.841], [4.749, 0.692, 19.543], [6.726, 6.927, 19.689], [10.015, 8.013, 23.669], [8.358, 9.557, 17.989], [8.193, 0.497, 19.477], [6.513, 8.016, 23.656], [4.753, 6.107, 19.608], [4.765, 6.865, 23.225], [8.535, 7.008, 17.693], [6.513, 2.765, 23.665], [2.979, 9.723, 20.054], [1.261, 3.076, 21.841], [10.012, 5.571, 23.604], [8.271, 8.325, 21.844], [8.766, 10.07, 13.407], [10.01, 4.195, 22.134], [10.012, 2.763, 23.662], [6.442, 9.699, 19.82], [6.448, 4.46, 19.844], [8.344, 5.67, 19.528], [3.011, 4.196, 22.134], [9.988, 9.734, 20.006], [3.018, 8.015, 23.655], [10.136, 8.466, 18.328], [10.018, 0.323, 23.613], [10.26, 3.252, 18.128], [1.349, 4.494, 18.108], [3.012, 2.764, 23.661], [3.018, 9.448, 22.13], [8.27, 0.349, 21.656], [4.766, 5.6, 21.648], [10.099, 4.434, 20.007], [1.263, 1.612, 23.233], [3.019, 0.324, 23.598], [0.247, 2.318, 13.337], [6.169, 6.805, 16.801], [6.562, 1.714, 19.807], [6.665, 3.126, 18.194], [6.515, 4.197, 22.135], [8.261, 3.072, 21.841], [1.262, 6.862, 23.233], [8.452, 4.211, 18.132], [4.754, 5.61, 15.0], [8.262, 5.6, 21.652], [1.25, 5.85, 19.585], [3.038, 1.811, 19.907], [3.102, 4.525, 20.016], [1.26, 0.353, 21.652], [6.283, 4.109, 16.514], [6.521, 9.448, 22.13], [6.679, 8.243, 18.147], [7.953, 8.593, 12.544], [7.463, 0.227, 16.087], [6.476, 1.095, 14.81], [10.18, 3.048, 16.094], [1.348, 7.179, 17.976], [2.851, 8.442, 18.541], [7.799, 1.517, 17.57], [9.377, 0.706, 15.143], [3.536, 4.689, 13.952], [3.113, 8.15, 16.534], [1.624, 6.76, 15.872], [4.771, 2.278, 18.07], [1.774, 7.527, 14.212], [4.766, 1.362, 14.056], [4.18, 9.601, 16.324], [10.21, 8.336, 16.184], [2.021, 5.278, 12.948], [2.897, 7.052, 19.905], [3.436, 7.272, 12.042], [4.691, 7.946, 18.618], [9.989, 6.973, 19.739], [8.946, 7.003, 15.737], [3.832, 2.889, 14.272], [0.463, 1.708, 15.107]]}, "run_times": ["melt and quench of 2 cells with the learned potential PET-MAD, 64 runs (168 atoms): 2,744 to 5,994 s each on 4 vCPUs (AMD EPYC, Intel Xeon).", "r²SCAN relaxation, 128 runs (168 atoms): 97 to 1,153 s each on 16 vCPUs (AMD EPYC, Intel Xeon).", "HSE06 single point, 4 runs (168 atoms): 422 to 689 s each on 16 vCPUs (AMD EPYC, Intel Xeon)."]}